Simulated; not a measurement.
{"formula": "CuMgZnF6", "space_group": "P4_2nm", "property": "dielectric response", "method": {"name": "r²SCAN finite displacements for the vibrations and the Born charges, by forces and Berry phases, and HSE06 perturbation theory for the electronic permittivity, at 0 K, in its magnetic order and averaged over that order's domains", "program": "dft", "known_error": "In our tests of this method on magnetic insulators in which HSE06 gave a value, most of them with a U, the electronic permittivity was typically 5% from the measured one (12 crystals, whose mean errors reached 10%), and the static one typically 7% (15, many measured at room temperature, whose mean errors reached 21%)."}, "notes": ["Perturbation theory here doesn't take r²SCAN with spin, so the electronic permittivity is HSE06's, on the same structure.", "The indices and the reflectance, at normal incidence, hold well below the gap and above the vibrations, and the polarisability is by Clausius and Mossotti's relation. A single permittivity is a mean over directions, and the single index and the reflectance follow from the mean electronic permittivity. The principal indices are listed lowest first, and the birefringence is their spread.", "Tensors have x along a and y in the plane of a and b, and a Born tensor is that of the atom at its site's listed position, with a row for each direction of the field. An element's sites are numbered in the structure's order.", "The listed frequencies are harmonic, at Γ and transverse, with each degenerate set given once. Stability away from Γ wasn't calculated.", "The remaining notes are on the crystal's structure and ground state.", "r²SCAN can choose the wrong magnetic order, or give one to a crystal that really has none."], "caution": "Some of these results are doubtful; see the notes after them.", "values": {"static_permittivity": 6.44, "electronic_permittivity": 2.23, "ionic_permittivity": 4.21, "refractive_index": 1.49, "principal_refractive_indices": [1.491, 1.491, 1.502], "birefringence": 0.011, "reflectance_below_the_gap": 0.039, "electronic_polarisability_Å3_per_formula_unit": 6.99, "static_permittivity_tensor": [[6.77, 0, 0], [0, 6.77, 0], [0, 0, 5.8]], "electronic_permittivity_tensor": [[2.22, 0, 0], [0, 2.22, 0], [0, 0, 2.26]], "born_charges_e": [{"site": "Cu", "mean": 2.16, "tensor": [[2.15, -0.25, 0], [-0.25, 2.15, 0], [0, 0, 2.17]]}, {"site": "Mg", "mean": 2.12, "tensor": [[2.1, -0.05, 0], [-0.05, 2.1, 0], [0, 0, 2.17]]}, {"site": "Zn", "mean": 2.29, "tensor": [[2.25, -0.1, 0], [-0.1, 2.25, 0], [0, 0, 2.36]]}, {"site": "F1", "mean": -1.1, "tensor": [[-1.09, -0.38, -0.11], [-0.38, -1.09, -0.11], [-0.07, -0.07, -1.11]]}, {"site": "F2", "mean": -1.1, "tensor": [[-1.16, -0.5, 0.05], [-0.5, -1.16, 0.05], [0.06, 0.06, -0.98]]}, {"site": "F3", "mean": -1.09, "tensor": [[-1.0, -0.28, -0.01], [-0.28, -1.0, -0.01], [-0.01, -0.01, -1.26]]}], "infrared_active_frequencies_cm-1": [67, 105, 138, 179, 192, 201, 211, 228, 277, 289, 303, 311, 328, 346, 349, 386, 394, 406, 426, 481, 493, 510], "permittivity_that_each_adds": [0.13, 0.0, 0.21, 0.71, 0.02, 0.89, 0.1, 0.13, 0.07, 0.43, 0.01, 0.0, 0.0, 0.11, 0.35, 0.09, 0.06, 0.15, 0.41, 0.31, 0.0, 0.0], "other_optical_frequencies_cm-1": [70, 133, 150, 159, 193, 229, 244, 246, 271, 364, 393, 408, 458, 512, 534], "highest_polar_longitudinal_frequency_cm-1": 587}, "structure": {"cell": {"a": 4.6, "c": 9.493}, "sites": [["Cu", "2a", 0, 0, 0], ["Mg", "2a", 0, 0, 0.3331], ["Zn", "2a", 0, 0, 0.669], ["F", "4c", 0.1977, 0.1977, 0.1724], ["F", "4c", 0.2041, 0.2041, 0.4975], ["F", "4c", 0.2021, 0.2021, 0.8322]], "relaxed_in": "r²SCAN", "starting_structure": "a calculated one from the Alexandria database"}, "ground_state": {"method": "r²SCAN", "program": "dft", "energy_above_hull_meV_per_atom": 24, "magnetic_order": "antiferromagnetic"}, "notes_on_the_results": {"notes": ["Of the 4.21 that the ions add to the mean permittivity, 0.89 comes from the vibration at 201 cm⁻¹ (kinetic energy 54% F and 44% Cu), 0.71 from that at 179 cm⁻¹ (57% F and 28% Zn) and 0.43 from that at 289 cm⁻¹ (50% Cu and 34% F). The lowest vibration that adds 0.1 or more is at 67 cm⁻¹ (51% F and 39% Zn), and adds 0.13. The polar vibrations' mean frequency, weighted by what each adds and taken over inverse squares, is 199 cm⁻¹.", "The lowest optical vibration's kinetic energy is 51% F and 39% Zn, and the highest one's 89% F.", "In this method a strain lowers the structure's energy, so it is mechanically unstable, and these values are for it undistorted.", "Where the gap without exact exchange is narrow or closed, as it is here, HSE06's electronic permittivity can be far off.", "For comparison, the crystal was relaxed again and calculated wholly in PBEsol, with a U of 7 eV on Cu. Its volume there is 0.7% larger. Its gap on the k-mesh is then 2.82 eV. That gives a mean electronic permittivity of 2.50 and a static one of 7.12, with the lowest vibration at 49 cm⁻¹. That relaxation, and any run in PBEsol with phonons or Berry phases, count in this record's times, but not in its values.", "The remaining notes are on the crystal's structure and ground state.", "Without a U, the gap in r²SCAN of a compound with moments on an open d shell can be several times too narrow."]}, "run_times": {"this_property": ["r²SCAN finite-difference Γ-point phonons with their ground state (36 atoms, 72 k-points, spin-polarised): 48 min on 16 vCPUs (Intel Xeon).", "r²SCAN single point with Berry-phase polarisation, 55 runs (36 atoms, 128 k-points, spin-polarised): 52 s to 7.7 min each on 16 vCPUs (Intel Xeon), summing to 2.0 h.", "HSE06 single point (36 atoms, 24 k-points, spin-polarised): 2.6 min on 16 vCPUs (Intel Xeon).", "HSE06 DFPT permittivity and Born charges with their ground state (36 atoms, 24 k-points, further k-points of its own for the field's response, spin-polarised): 22 min on 32 vCPUs (Intel Xeon).", "PBEsol+U single point, 2 runs (36 atoms, 24 k-points, spin-polarised): 30 to 60 s each on 4 vCPUs.", "PBEsol+U single point (36 atoms, 90 k-points, spin-polarised): 47 s on 16 vCPUs (AMD EPYC).", "PBEsol+U search for the lowest filling of the orbitals (36 atoms, 8 k-points, spin-polarised, light settings): 2.3 min on 4 vCPUs (Intel Xeon).", "PBEsol+U relaxation (36 atoms, 24 k-points, spin-polarised, 5 steps): 19 s on 16 vCPUs (AMD EPYC).", "PBEsol+U single point with band energies, 3 runs (36 atoms, 90 k-points, spin-polarised): from 59 s (bands at 54 k-points) to 86 s (bands at 70 k-points) on 16 vCPUs (AMD EPYC), summing to 3.6 min.", "PBEsol+U DFPT Γ-point phonons, permittivity and Born charges with their ground state (36 atoms, 32 k-points, further k-points of its own for the field's response, spin-polarised): 9.5 min on 16 vCPUs (Intel Xeon).", "Together these used 60 vCPU-hours."]}}